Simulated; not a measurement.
{"formula": "V3CoRu2", "space_group": "P4/mmm", "property": "electric field gradients and quadrupole couplings", "method": {"name": "r²SCAN", "program": "dft", "known_error": "In our tests on 74 crystals, none a known magnet or with a U, 83 quadrupole couplings lay typically 10% from the measured ones, but small ones can be far off, and in four salts with nearly degenerate d orbitals Fe's Mössbauer splittings were mostly 1.6 to 3 times too large."}, "notes": ["The gradients are for atoms at rest. Vzz is the tensor's principal value of largest size. A coupling is the size of eQVzz/h, for the isotope's tabulated quadrupole moment Q (Stone, IAEA, INDC(NDS)-0833, 2021). A site's number counts its element's sites in the structure's order.", "The gradients are those of the magnetic state, whose order, uneven filling of the orbitals or slight distortion can give a site a gradient or an asymmetry that the structure's symmetry forbids. Where it makes a site's atoms differ, the largest is given. An NQR line leaves out the hyperfine field of that order, which would split it.", "The remaining notes are on the crystal's structure and ground state.", "r²SCAN puts the magnetic metals Cr, Fe and Co too low in energy beside many of their compounds, so one that has been made can seem unstable, most of all where that element is among its competing phases.", "r²SCAN can give a metal moments that are too large, or that the real one lacks, and can choose the wrong order."], "caution": "Some of these results are doubtful; see the notes after them.", "values": {"sites": {"V1": {"Vzz_1e21_V_per_m2": 0.43, "asymmetry": 0.0, "Vzz_axis": "along c", "isotope": "51V", "quadrupole_coupling_size_MHz": 0.538, "highest_NQR_line_MHz": 0.115}, "V2": {"Vzz_1e21_V_per_m2": -1.12, "asymmetry": 0.0, "Vzz_axis": "along c (towards a neighbouring V)", "isotope": "51V", "quadrupole_coupling_size_MHz": 1.41, "highest_NQR_line_MHz": 0.301}, "Co": {"Vzz_1e21_V_per_m2": 0.66, "asymmetry": 0.0, "isotope": "59Co", "quadrupole_coupling_size_MHz": 6.7, "highest_NQR_line_MHz": 1.43}, "Ru": {"Vzz_1e21_V_per_m2": 0.75, "asymmetry": 0.0, "isotope": "101Ru", "quadrupole_coupling_size_MHz": 8.38, "highest_NQR_line_MHz": 2.51}}}, "structure": {"cell": {"a": 2.971, "c": 8.81}, "sites": [["V", "1a", 0, 0, 0], ["V", "2g", 0, 0, 0.3449], ["Co", "1d", 0.5, 0.5, 0.5], ["Ru", "2h", 0.5, 0.5, 0.1722]], "relaxed_in": "r²SCAN", "starting_structure": "a calculated one from the Alexandria database"}, "ground_state": {"method": "r²SCAN", "program": "dft", "energy_above_hull_meV_per_atom": 30, "magnetic_order": "ferrimagnetic"}, "notes_on_the_results": {"notes": ["By Löwdin's projections, V1's d orbitals hold 3.80 electrons, and dxy + dx²−y² − (dxz + dyz)/2 − dz² is +0.01, with z along the axis of Vzz; V2's d orbitals hold 3.90 electrons, and dxy + dx²−y² − (dxz + dyz)/2 − dz² is −0.06, with z along the axis of Vzz. These counts move charge from anions to cations, so they compare only between sites with like neighbours, and to about 0.03 electron. A positive imbalance makes Vzz more positive, but uneven p orbitals, which aren't counted, often outweigh it.", "At Co and Ru, a coarser mesh of k-points may change the gradient by up to a quarter, or by 0.04 × 10²¹ V/m² where it is small."]}, "run_times": {"this_property": ["r²SCAN single point with electric field gradients, 2 runs (6 atoms, spin-polarised): 23 s (2,250 k-points) and 54 s (5,120 k-points) on 16 vCPUs (AMD EPYC).", "r²SCAN single point (6 atoms, 1,152 k-points, spin-polarised): 65 s on 4 vCPUs (AMD EPYC).", "Together these used 25 vCPU-minutes."]}}